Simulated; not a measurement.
{"formula": "YbP", "space_group": "Fm-3m", "property": "magnetic moments under pressure", "method": {"name": "r²SCAN, from cells of slightly less and more volume with the shape and atoms relaxed, at 0 K", "program": "dft", "known_error": "In our tests of r²SCAN on three strongly magnetic metals, the net moment's fall with pressure was within 12% of the measured one in two of them, but three times too small in YFe₂, and in 29 crystals whose d ln m/d ln V was 1 or more, another meta-GGA found no magnetic order in half, and typically differed by a factor of two in the rest."}, "notes": ["The values leave out spin–orbit coupling.", "The remaining notes are on the crystal's structure and ground state.", "r²SCAN binds trivalent Yb too weakly, by about 0.6 eV for each Yb atom beyond its usual error, and divalent YbCl₂ by 0.4, in our tests against measurement. It also puts Yb's filled 4f levels too high, which narrows the gap of a compound of divalent Yb or closes it.", "r²SCAN can give a metal moments that are too large, or that the real one lacks, and can choose the wrong order."], "caution": "Some of these results are doubtful; see the notes after them.", "structure": {"cell": {"a": 5.606}, "sites": [["Yb", "4a", 0, 0, 0], ["P", "4b", 0.5, 0.5, 0.5]], "relaxed_in": "r²SCAN", "starting_structure": "a calculated one from the Materials Project"}, "values": {"log_moment_slope_with_log_volume": -0.22, "hydrostatic_bulk_modulus_GPa": 74.2}, "measured": ["Measured: bulk modulus 104 GPa (295 K, synchrotron powder X-ray diffraction under pressure)."], "ground_state": {"method": "r²SCAN", "program": "dft", "energy_above_hull_meV_per_atom": 0, "magnetic_order": "antiferromagnetic"}, "notes_on_the_results": {"notes": ["With 2% less and more volume (steps of 0.02 in ln V), and the shape and atoms relaxed, in the same magnetic order, the pressure changes by +1.54 and −1.43 GPa, which is a bulk modulus of 74.2 GPa.", "The integral of the spin density's size, which is 0.27 μB per atom, changes by +0.39% when squeezed and by −0.50% when stretched, so d ln m/d ln V is −0.22.", "Its elastic constants didn't settle whether the structure is mechanically stable, and these results are for it with its symmetry kept.", "The remaining notes are on the crystal's structure and ground state.", "Learned potentials relaxed some other structures of this formula and put them higher, and DFT didn't calculate them, so one may still be lower.", "Spin–orbit coupling takes the ground state's density of states at the Fermi level from 2.27 to 3.13 per eV per atom. So large a change may come from a sharp peak, and is then unreliable.", "Spin–orbit coupling takes the ground state's largest spin moment from 0.53 to 0.34 μB."]}, "run_times": {"this_property": ["r²SCAN relaxation in a fixed cell, 5 runs (4 atoms, 2,304 k-points, spin-polarised, 1 step): 41 to 66 s each on 16 vCPUs (AMD EPYC), summing to 4.2 min."]}}